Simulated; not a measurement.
{"formula": "Ni2MnIn", "space_group": "Fm-3m", "property": "relaxed structure and ground state", "method": {"name": "RPBE", "program": "dft", "in_general": "The crystal is relaxed with density functional theory in a plane-wave PAW code, using RPBE, a GGA functional, with spin. DFT starts from a learned potential's guess (PET-MAD or PET-OMat) where that lies near the starting structure, and from the starting structure too where the guess goes far. A few collinear magnetic orders are tried wherever a moment survives, and the relaxation keeps the starting symmetry unless such an order lowers it. All this is at 0 K, for perfectly ordered crystals, without zero-point energy, spin–orbit coupling, a Hubbard U or long-range dispersion forces."}, "structure": {"cell": {"a": 6.129}, "sites": [["Ni", "8c", 0.25, 0.25, 0.25], ["Mn", "4a", 0, 0, 0], ["In", "4b", 0.5, 0.5, 0.5]], "relaxed_in": "RPBE", "starting_structure": "a measured one from the Crystallography Open Database", "before_relaxation": {"space_group": "Fm-3m", "cell": {"a": 6.075}, "sites": [["Ni", "8c", 0.25, 0.25, 0.25], ["Mn", "4a", 0, 0, 0], ["In", "4b", 0.5, 0.5, 0.5]]}}, "values": {"volume_Å3_per_atom": 14.39, "density_g_per_cm3": 8.28, "formation_energy_eV_per_atom": -0.104, "band_gap_eV": 0.0, "magnetic_order": "ferromagnetic", "net_spin_moment_μB_per_formula_unit": 4.37, "largest_atomic_spin_moment_μB": 3.65}, "measured": ["Measured at an unlisted temperature: a = 6.075 Å (Buschow et al., Journal of Magnetism and Magnetic Materials 38, 1, 1983; COD 1537968). The relaxed volume is 2.7% larger."], "notes_on_the_results": {"notes": ["Relaxed Ni₂MnIn: space group Fm-3m, 4 atoms in the primitive cell, 14.39 Å³ per atom, 8.28 g/cm³", "Neighbours: Ni has 4 In at 2.65 Å, 4 Mn at 2.65 Å and 6 Ni at 3.06 Å. Mn has 8 Ni at 2.65 Å and 6 In at 3.06 Å. In has 8 Ni at 2.65 Å and 6 Mn at 3.06 Å.", "Formation energy: −0.104 eV per atom, from ferromagnetic fcc Ni (space group Fm-3m), α-Mn (space group I-43m, taken as ferrimagnetic, unlike the real metal) and tetragonal In (space group I4/mmm).", "Magnetism: ferromagnetic, with a net moment of 4.37 μB per formula unit (μ₀M = 0.884 T). The moments within atomic spheres, whose radii are about 0.4 of each atom's shortest bond and so grow with it, are Ni 0.36, Mn 3.65, In −0.03 μB.", "This is the lowest state found from six collinear starts. On the structure relaxed from parallel spins, rougher runs with fewer k-points give the states these energies in meV per Mn, by the share of Mn–Mn pairs that are opposed: parallel, 0; 1/4 at 4.33 Å and half at 6.13 Å, +39; half at 4.33 Å and all at 6.13 Å, +47; 2/3 at 4.33 Å and 1/3 at 6.13 Å, +49. With each relaxed and with the full k-points, the best other state of short period lies 52 meV per Mn higher. An order that turns over less often, as with two layers up and two down, or unevenly, as with one spin in four, lies closer to parallel spins, at +39 meV per Mn in the rougher runs, but isn't counted as the best other state. The list leaves out further states, from +75 up.", "Band gap (RPBE): none, so it is a metal. The density of states at the Fermi level, averaged over about 0.1 eV, is 0.71 per eV per atom. Its spin polarisation is 35%, in favour of the minority spin."]}, "run_times": {"this_calculation": ["RPBE single point, 7 runs (spin-polarised): from 4 s (4 atoms, 6×6×6 k-mesh) to 17 s (16 atoms, 128 k-points, light settings) on 4 vCPUs, summing to 76 s.", "RPBE relaxation, 2 runs (4 atoms, spin-polarised): 8 s (9×9×9 k-mesh, 5 steps) and 16 s (15×15×15 k-mesh, 4 steps) on 4 vCPUs (AMD EPYC).", "RPBE relaxation (8 atoms, 864 k-points, spin-polarised, 4 steps): 11 s on 16 vCPUs (Intel Xeon).", "RPBE single point (4 atoms, 8×8×8 k-mesh, spin-polarised, light settings): 6 s on 4 vCPUs (AMD EPYC).", "RPBE single point with band energies (4 atoms, 15×15×15 k-mesh, bands at 132 k-points, spin-polarised): 13 s on 4 vCPUs (AMD EPYC).", "Together these used 11 vCPU-minutes."]}}